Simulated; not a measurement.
{"formula": "BaLa2Se4", "space_group": "Cmcm", "property": "refractive index and optical absorption", "method": {"name": "r²SCAN+rVV10 by independent particles, moved to HSE06's gap, without excitons, local fields, phonons or spin–orbit coupling", "program": "dft", "known_error": "In our tests on 54 crystals with direct gaps over 1.2 eV, it missed the refractive index measured below the gap by 3% on average, while Abbe numbers were about a quarter too high, and absorption near the edge was often only half the measured."}, "notes": ["r²SCAN+rVV10 misplaces the f levels of La, so the transitions from or to them are unreliable.", "The onsets share the error of HSE06's gap. In our tests on 150 semiconductors to which it gave 1 to 4 eV, HSE06 missed the measured gap by 0.3 eV on average, and was up to about 1 eV too narrow in ionic ones.", "Coordinates of k are in the reciprocal axes of the conventional cell.", "The remaining notes are on the crystal's structure and ground state.", "The gap in r²SCAN+rVV10 is typically 20 to 30% too narrow, by our tests."], "caution": "Some of these results are doubtful; see the notes after them.", "values": {"refractive_index_at_long_wavelengths": 2.44, "electronic_permittivity": 5.96, "refractive_index_at_589_nm": 2.64, "refractive_index_at_589_nm_by_polarisation": {"along a": 2.67, "along b": 2.65, "along c": 2.61}, "birefringence_at_long_wavelengths": 0.033, "birefringence_at_589_nm": 0.065, "abbe_number": null, "onset_of_direct_absorption_at_1_per_μm_eV": 2.5, "onset_above_band_gap_eV": 0.51, "onset_of_direct_absorption_at_10_per_μm_eV": 3.17, "direct_absorption_at_589_nm_per_μm": 0, "efficiency_of_an_ideal_solar_cell_0.5_μm_thick_by_direct_absorption_percent": 10.7}, "structure": {"cell": {"a": 4.364, "b": 14.355, "c": 14.494}, "sites": [["Ba", "4c", 0, 0.1124, 0.25], ["La", "8f", 0, 0.3661, 0.0686], ["Se", "4a", 0, 0, 0], ["Se", "4c", 0, 0.4511, 0.25], ["Se", "8f", 0, 0.2688, 0.616]], "relaxed_in": "r²SCAN+rVV10", "starting_structure": "a calculated one from the Alexandria database"}, "ground_state": {"method": "r²SCAN+rVV10", "program": "dft", "energy_above_hull_meV_per_atom": 39, "magnetic_order": "none"}, "notes_on_the_results": {"notes": ["Every transition is moved up by 0.40 eV, which makes the least direct gap 2.16 eV, as in HSE06. The band gap in HSE06 is 1.99 eV, and without phonons nothing is absorbed between the two.", "The transition across r²SCAN+rVV10's least direct gap, at the zone-boundary point k = (0, 1, 0), is forbidden or nearly so: its Kane energy 2|p|²/m is under 0.01 eV. The first transition at that point whose mean Kane energy is 1 eV or more lies 0.80 eV higher.", "Direct absorption that is under 1 per μm, but can still matter in a thick piece, begins at the least direct gap of 2.16 eV.", "Some polarisation reaches 1 per μm at 2.38 eV, and at 2.90 eV all of them do, a spread of 0.52 eV. By axis, it is first reached at 2.43 eV along a, 2.38 eV along b and 2.90 eV along c.", "Up to 9 eV, the mean ε₂, smoothed by 0.1 eV, has peaks of 8.3 at 4.8 eV and 8.3 at 6.6 eV.", "The mean index rises by 0.1824 from 656 to 486 nm, for an Abbe number of 9.0, which doesn't count, since the crystal absorbs at or near those wavelengths.", "Sunlight (AM1.5G) offers 14.8 mA/cm² above the band gap of 1.99 eV, of which a film 500 nm thick on a mirror, with no reflection at its front, absorbs 6.9 by direct transitions. With only the radiative loss of a perfect absorber with that gap, a film's efficiency would be 10.7%.", "Spin–orbit coupling, which is left out, narrows the band gap by 0.07 eV, and may move the onsets by as much. The absorption at 589 nm could then be much stronger.", "The remaining notes are on the crystal's structure and ground state.", "The crystal lies 39 meV per atom above another structure of this formula, one from the Materials Project in space group I-42d."]}, "run_times": {"this_property": ["HSE06 single point with band energies (14 atoms, 24 k-points, bands at 3 k-points): 33 s on 16 vCPUs (AMD EPYC).", "r²SCAN+rVV10 single point with independent-particle optics (14 atoms, 48 k-points, 24-point k-mesh for the optics, 233 bands, k·p interpolation between the k-points): 2.6 min on 4 vCPUs (AMD EPYC).", "r²SCAN+rVV10 single point with independent-particle optics (14 atoms, 48 k-points, 1 k-point for the optics, 86 empty bands): 50 s on 4 vCPUs (AMD EPYC).", "Together these used 22 vCPU-minutes."]}}